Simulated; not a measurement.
{"what": "The least recoil energy that knocks O off a surface, as in sputtering and in the ion step of plasma atomic layer etching", "surface": "bare W(110), then modified (added O: 3 in the cell, or 3.5 per nm²)", "kick": "It's given to the O atom, along the outward normal.", "series": "Other records change the material, its ending, the modifier, its coverage, the kicked atoms or the angle.", "method": "Born–Oppenheimer molecular dynamics in plane-wave PAW DFT, with r²SCAN in VASP, a cutoff of 400 eV and no dipole correction. It has a shifted 2×2 mesh, Gaussian smearing of 0.2 eV, whose free energy it follows, and the PAW files O and W.", "search": "The kicked atoms are given one common velocity, and the rest start still, at 0 K. Velocity Verlet moves them on VASP's forces, with no thermostat and a time step that keeps each move under about 0.1 Å. As bonds stretch, the electrons are solved again from spin-polarised starts, and a lower state is taken. A trial near the threshold then goes back to about where that state became the lower. The energy that it still gains is added to the outward motion of the kicked atoms and their ligands. A trial ends once the leading atom has turned back, or has come clear, with whatever it carries, by 2.5 Å more than the covalent radii's sum and at least 4 Å, or by 0.8 Å less once it's over the whole slab and pulled by under 0.2 eV/Å. One that does neither in 1.6 ps or 700 steps, or that nears the slab's next image, counts as not leaving. One that is clear counts as leaving if it has energy to spare. That is its kinetic energy along the normal, less the binding that remains and the numerical drift of the total energy, of which a hot molecule, or one with atoms that weren't kicked, is charged only its rise's share. The binding comes from the slab and the fragment calculated apart, each neutral and as it stands. Kicks are tried until one that takes it off and one that doesn't lie within 6%. That assumes that a stronger kick never does less, which can fail where the atom runs into others or can take them with it. Where that seemed likely, a weaker kick was tried too.", "limits": "This is one site and one direction, and counts only the first flight. What leaves is taken to be neutral, and the electrons stay in their lowest state that was found. Their total spin is free to change, which a real flight may be too quick for, and would then cost more. There are no vibrations, which would spread the threshold, and no spin–orbit coupling, which would lower it for a heavy open-shell atom. It isn't the ion energy at which sputtering begins, since an ion passes on only part of its energy, and that has to be turned outwards.", "check_against_measurements": "Three thresholds in r²SCAN were checked against electron-beam damage. A threshold's largest part is the energy to free an atom, which was checked by 24 elements' cohesive energies, without zero-point or spin–orbit terms. In r²SCAN those are a mean of 0.36 eV (6%) off, and the differences between elements 0.51 eV (25%), of which 94% have the right sign. The three thresholds meet the marks that were set beforehand, but those differences miss theirs, of 20%, so a comparison between elemental solids is rough. Its bonds to other elements weren't checked.", "slab": "W₆₀O₃, over 85 Å². The slab was cut from the bulk crystal, with 5 atomic layers. The lowest 2 are held at the bulk's places. The modified layer is the lowest, in r²SCAN+rVV10 in our DFT code, of those that learned potentials proposed after 7,386 trial structures. A plasma leaves a layer that is less ordered, and often thicker. Its lattice is r²SCAN+rVV10's, from our DFT code. Its free atoms were relaxed in r²SCAN in VASP, to a largest force of 0.02 eV/Å.", "threshold_in_r²SCAN": {"eV": 7.59, "between_eV": [7.384, 7.79], "found": "as the middle of those two kicks, to within 2.7%", "the_O_leaves_just_above_it_as": "O", "ratio_to_the_frozen_removal_energy": 1.01}, "the_kicked_atoms": {"about": "In r²SCAN, before the kick. Bonds are judged by distance, up to 1.25 times the covalent radii's sum, but none is counted between a compound's cations, and only one for an H on a non-metal. Bader's charges scatter by about 0.1 e between like atoms.", "kicked_mass_Da": 16.0, "depth_of_the_O_under_the_highest_atom_Å": 0.0, "bonds_to_the_rest_Å": {"O–W": [2.04, 2.06, 2.1]}, "Bader_charges_e": {"the_kicked_O": -1.08, "mean_of_the_atoms_that_hold_it": {"W": 0.27}}}, "frozen_removal_energy": {"about": "The energy to take the kicked atoms far away with every atom frozen, theirs and the slab's, as single points on the r²SCAN structure. The slab and the free atoms are each neutral, and each the lowest that a few starting spins led to. The other methods start from r²SCAN's electronic states, and only rVV10 has long-range dispersion. Nothing relaxes, so it's more than a desorption energy.", "eV": {"r²SCAN": 7.49, "r²SCAN+rVV10": 7.59, "PBEsol": 8.07, "RPBE": 6.99}, "the_methods": "agree that it costs energy", "spread_eV": 1.09, "spread_%_of_r²SCAN's": 14.5, "moments_in_r²SCAN_μB": {"free O": 2, "the slab that is left": 0.0}}, "trials_in_r²SCAN": [{"kick_eV": 7.384, "outcome": "the O turned back", "after_fs": 179, "steps_calculated": 72, "highest_rise_Å": 2.92, "gained_by_changes_of_spin_state_eV": 0.03, "drift_of_the_total_energy_%_of_the_kick": 0.5}, {"kick_eV": 7.79, "outcome": "O leaves", "after_fs": 76, "steps_calculated": 39, "highest_rise_Å": 3.09, "kinetic_energy_along_the_normal_eV": 0.4, "binding_that_remains_eV": 0.16, "spare_eV": 0.2, "drift_of_the_total_energy_%_of_the_kick": 0.5}, {"kick_eV": 10.79, "outcome": "O leaves", "after_fs": 37, "steps_calculated": 33, "highest_rise_Å": 2.94, "kinetic_energy_along_the_normal_eV": 3.47, "binding_that_remains_eV": 0.19, "spare_eV": 3.24, "gained_by_changes_of_spin_state_eV": 0.22, "drift_of_the_total_energy_%_of_the_kick": 0.4}], "the_slowest_flight_that_left": {"about": "In r²SCAN, after the kick of 7.79 eV. The rise, the kinetic energy and the pull are along the normal, for the centre of mass of the kicked atoms with any ligands that hung on them, less any that have broken away. Their moment is that within the PAW spheres, which hold only part of it.", "columns": ["fs", "rise_Å", "kinetic_energy_eV", "the_cell's_potential_energy_eV", "pull_back_eV_per_Å", "moment_μB"], "rows": [[5.76, 0.54, 6.14, 1.66, 5.06, 0.0], [12.8, 1.06, 3.35, 4.45, 5.04, 0.0], [22.95, 1.58, 1.53, 6.22, 2.0, 1.08], [34.67, 2.02, 0.9, 6.83, 1.02, 1.28], [52.25, 2.53, 0.56, 7.14, 0.42, 1.38], [73.25, 3.03, 0.4, 7.26, 0.23, 1.44]], "hardest_pull_eV_per_Å": 5.43, "at_a_rise_of_Å": 0.71, "as_O_comes_clear": {"angle_from_the_normal_deg": 4, "kinetic_energy_of_its_sideways_motion_eV": 0.0, "kinetic_energy_of_the_slab_eV": 0.16, "largest_move_of_an_atom_of_the_slab_Å": 0.12}}, "least_energy_of_a_particle_that_could_give_the_kick": {"about": "By the kinematics of one elastic head-on collision, from the r²SCAN threshold. They hold only for one direct hit from behind the atom, as by an electron that has crossed a thin foil, and aren't thresholds for a plasma's ions.", "an_ion_eV": {"He": 11.8, "Ne": 7.69, "Ar": 9.29, "Kr": 14.1, "Xe": 19.6}, "an_electron_keV": 52.6}, "tests_of_the_method": {"The frozen removal energy in r²SCAN on a shifted 4×4 mesh": {"eV": 7.5, "difference_eV": 0.01, "difference_%": 0.1}}, "structure": {"about": "In Å, with atoms counted from 0.", "cell": [[10.485, 0.0, 0.0], [-3.813, 8.088, 0.0], [0.0, 0.0, 24.1]], "symbols": ["W", "W", "W", "W", "W", "W", "W", "W", "W", "W", "W", "W", "W", "W", "W", "W", "W", "W", "W", "W", "W", "W", "W", "W", "W", "W", "W", "W", "W", "W", "W", "W", "W", "W", "W", "W", "W", "W", "W", "W", "W", "W", "W", "W", "W", "W", "W", "W", "W", "W", "W", "W", "W", "W", "W", "W", "W", "W", "W", "W", "O", "O", "O"], "positions": [[-0.477, 4.718, 2.0], [0.0, 7.414, 2.0], [1.43, 0.674, 2.0], [1.906, 3.37, 2.0], [2.383, 6.066, 2.0], [4.289, 2.022, 2.0], [4.766, 4.718, 2.0], [5.242, 7.414, 2.0], [6.672, 0.674, 2.0], [7.149, 3.37, 2.0], [-2.86, 6.066, 2.0], [-0.953, 2.022, 2.0], [0.953, 5.392, 4.235], [5.242, 0.0, 4.235], [2.86, 1.348, 4.235], [3.336, 4.044, 4.235], [3.813, 6.74, 4.235], [5.719, 2.696, 4.235], [6.196, 5.392, 4.235], [0.0, 0.0, 4.235], [8.102, 1.348, 4.235], [-1.906, 4.044, 4.235], [-1.43, 6.74, 4.235], [0.477, 2.696, 4.235], [2.379, 6.064, 6.475], [6.677, 0.662, 6.458], [4.293, 2.021, 6.474], [4.762, 4.726, 6.463], [5.246, 7.413, 6.474], [7.145, 3.368, 6.475], [-2.855, 6.054, 6.458], [1.426, 0.672, 6.475], [-0.957, 2.03, 6.463], [-0.473, 4.717, 6.474], [-0.004, 7.422, 6.463], [1.911, 3.358, 6.458], [3.811, 6.73, 8.702], [8.099, 1.343, 8.723], [5.722, 2.674, 8.668], [6.209, 5.388, 8.725], [0.003, -0.022, 8.668], [-1.908, 4.034, 8.702], [-1.433, 6.735, 8.723], [2.858, 1.338, 8.702], [0.49, 2.692, 8.725], [0.956, 5.37, 8.668], [5.255, -0.004, 8.725], [3.333, 4.039, 8.723], [5.26, 7.396, 10.927], [-0.901, 1.908, 10.791], [7.146, 3.365, 10.922], [-2.881, 6.139, 10.886], [1.427, 0.669, 10.922], [-0.459, 4.7, 10.927], [0.052, 7.3, 10.791], [4.307, 2.004, 10.927], [1.884, 3.443, 10.886], [2.38, 6.061, 10.922], [6.65, 0.747, 10.886], [4.818, 4.604, 10.791], [7.375, -0.826, 12.076], [-2.156, 4.566, 12.076], [2.609, 1.87, 12.076]], "held_atoms": [0, 1, 2, 3, 4, 5, 6, 7, 8, 9, 10, 11, 12, 13, 14, 15, 16, 17, 18, 19, 20, 21, 22, 23], "kicked_atoms": [60], "direction_of_the_kick": [0, 0, 1], "moves_of_over_0.2_Å_by_the_end_of_the_trial_at_7.79_eV": {"O 60": [-0.06, 0.06, 3.09]}}, "run_times": ["r²SCAN relaxation in VASP (63 atoms): 1,040 s on 32 vCPUs (Intel Xeon).", "single point in VASP (r²SCAN), 6 runs (62 to 63 atoms): 245 to 742 s each on 32 vCPUs (AMD EPYC, Intel Xeon).", "single points of a free atom or molecule in VASP, in several spin states (r²SCAN) (1 atoms): 37 s on 16 vCPUs (AMD EPYC).", "a leg of a r²SCAN trajectory in VASP, 6 runs (63 atoms): 4,203 to 5,059 s each on 32 vCPUs (AMD EPYC, Intel Xeon).", "single points in VASP (r²SCAN, r²SCAN+rVV10, PBEsol, RPBE), 2 runs (62 to 63 atoms): 271 to 310 s each on 32 vCPUs (AMD EPYC, Intel Xeon).", "single points of a free atom or molecule in VASP, in several spin states (r²SCAN, r²SCAN+rVV10, PBEsol, RPBE) (1 atoms): 45 s on 16 vCPUs (AMD EPYC).", "r²SCAN single point in VASP, with Bader's charges by critic2 (63 atoms): 205 s on 32 vCPUs (AMD EPYC)."]}